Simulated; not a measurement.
{"formula": "PbIBr", "space_group": "Pnma", "property": "effective masses", "method": {"name": "r²SCAN+rVV10 without spin–orbit coupling or phonons, as the bare bands' conductivity masses, averaged over each edge's carriers at 300 K", "program": "The DFT code and BoltzTraP2 26.3.1", "known_error": "Without spin–orbit coupling, masses in compounds of Tl, Pb, Bi, Po or At can be far off, and in our tests on two lead chalcogenides were about four times the measured ones or more."}, "notes": ["A carrier's mass is the harmonic mean over directions.", "The distance to the next band is the least at one k-point, among the states within 0.1 eV of the edge.", "Spin–orbit coupling on its heavy atoms can change the masses markedly.", "Spin–orbit coupling splits a degenerate valence top, and can make the holes' density-of-states mass lighter.", "Coordinates of k are in the reciprocal axes of the conventional cell.", "The remaining notes are on the crystal's structure and ground state.", "Without spin–orbit coupling, the gap in r²SCAN+rVV10 of a halide of Tl or Pb is typically about 10% too narrow.", "With spin–orbit coupling a gap in r²SCAN+rVV10 is usually too narrow, so it needn't be nearer the real one than the gap without."], "caution": "Some of these results are doubtful; see the notes after them.", "structure": {"cell": {"a": 8.664, "b": 4.443, "c": 10.485}, "sites": [["Pb", "4c", 0.1639, 0.25, 0.1546], ["I", "4c", 0.0004, 0.25, 0.6708], ["Br", "4c", 0.3428, 0.25, 0.4464]], "relaxed_in": "r²SCAN+rVV10", "starting_structure": "a calculated one from the Materials Project"}, "values": {"electron_mass_mₑ": 0.46, "electron_masses_by_direction_mₑ": {"along b": 0.31, "along a": 0.6, "along c": 0.62}, "electron_density_of_states_mass_mₑ": 1.9, "effective_density_of_conduction_states_at_300_K_per_cm3": 6.4e+19, "conduction_bottom_at": "near k = (0.33, 0.26, 0)", "distance_to_the_next_conduction_band_eV": 0.0, "hole_mass_mₑ": 0.76, "hole_masses_by_direction_mₑ": {"along c": 0.59, "along b": 0.79, "along a": 0.99}, "hole_density_of_states_mass_mₑ": 1.3, "effective_density_of_valence_states_at_300_K_per_cm3": 3.6e+19, "valence_top_at": "zone-boundary point k = (0, 0.5, 0.5)", "distance_to_the_next_valence_band_eV": 0.0}, "ground_state": {"method": "r²SCAN+rVV10", "program": "dft", "energy_above_hull_meV_per_atom": 0, "magnetic_order": "none"}, "notes_on_the_results": {"notes": ["The conduction band comes within 0.02 eV of its bottom at a point near k = (0.11, 0, 0.37) too.", "Two bands meet at the valence top.", "With spin–orbit coupling the conduction bottom is at Γ, so the electrons' masses may differ from these."]}, "run_times": {"this_property": ["r²SCAN+rVV10 single point with band energies, 6 runs (12 atoms, 45 k-points): from 10 s (bands at 32 k-points) to 26 s (bands at 320 k-points) on 16 vCPUs, summing to 2.0 min.", "r²SCAN+rVV10 single point with band energies (12 atoms, 45 k-points, bands at 1 k-point): 14 s on 4 vCPUs (AMD EPYC).", "BoltzTraP2, band interpolation and Boltzmann transport (12 atoms, 10 bands, 697 irreducible k-points): 14 s on 4 vCPUs (AMD EPYC).", "Together these used 34 vCPU-minutes."]}}